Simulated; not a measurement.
{"material": "amorphous Ti₀.₆Pr₀.₄O₁.₈ on GaN", "family": "amorphous insulators on GaN and silicon carbide", "design": {"channel": "GaN", "host": "Ti", "guest": "Pr", "share": 0.4, "nitrogen": 0}, "what": "one cell of amorphous Ti₀.₆Pr₀.₄O₁.₈", "formula": "Pr14Ti21O63", "method": "Quenched from the melt with the learned potential PET-MAD, which also gave the vibrations, and relaxed with its cell in r²SCAN (our DFT code). The gap with vibrations is from one snapshot, so its difference from the gap at rest is noisy. A gap is at Γ. It passes over one filled level for every 20 anions, and up to as many empty ones that are spread over fewer than ten atoms. The optical permittivity is from r²SCAN in VASP.", "check_against_measurements": {"summary": "Barriers for holes were compared with 18 photoemission values from three groups, mostly of simple oxides on GaN. A change of insulator within one group's values was 0.63 eV off, against 1.03 eV for predicting no change, but among the metal oxides alone it was hardly better than predicting no change. Barriers for electrons failed the same check (1.6 eV off, no better than no change), and oxynitrides, the interface's own dipole and the other properties are unchecked.", "properties": {"barrier for holes": {"bar": "missed, with an error in a change of 0.63 eV, where 0.5 was allowed and predicting no change gives 1.03", "least_change_taken_as_resolved": "0.65 eV"}}, "failed": {"barrier for electrons": "an error in a change of 1.63 eV, against a bar of 0.50 and 1.60 for predicting no change"}}, "known_limit": "Against 12 measured cases on GaN and SiC, ten of this method's conduction edges were within about 0.8 eV, as often high as low. MgO's was about 3 eV too low, and that of an oxide of Al and Ti 1.5 eV too high. So a change in the barrier for electrons between insulators was no better than predicting none. Where our DFT code holds a lanthanide's 4f shell in the core, it uses pslibrary's PAW files with an added f projector. That projector was set by agreement with VASP, so a repeat in VASP isn't wholly independent.", "caveats": ["The learned potential treated Pr as La. DFT has Pr with its 4f shell in the core, so the edges leave out any 4f levels.", "By our own rule, a cell is partly crystallised if its cations' strongest Bragg peak is over half a perfect crystal's. Glassy ones have 0.15 to 0.4 of it, and some lie between.", "The hybrid's gaps of these glasses can miss those of real films by about 2 eV either way. Silica's is 9.9 eV against a measured 8.9 (Afanas'ev and Stesmans, 2000), and MgO's barriers on GaN are 2.3 eV for holes and 0.1 for electrons, against a measured 1.2 and 2.8 (Supardan and colleagues, 2019)."], "quench_ps": 15.0, "partly_crystallised": false, "density_g_cm3": 4.707, "optical_permittivity_zz": 4.179, "gap_ev": {"r2scan": 3.818, "hse06": 4.994, "dielectric_dependent_pbe0": 5.659, "dielectric_dependent_pbe0_with_vibrations": 5.675}, "cations": {"Pr": {"anions_around": 7.286, "median_bond_angstrom": 2.481}, "Ti": {"anions_around": 4.905, "median_bond_angstrom": 1.876}}, "largest_force_left_ev_angstrom": 0.068, "structure_from_learned_potential": {"lattice_angstrom": [[11.385, 0.0, 0.0], [0.0, 11.385, 0.0], [0.0, 0.0, 11.385]], "sites_fractional": [["O", 0.8555, 0.8706, 0.459], ["Ti", 0.2861, 0.3255, 0.9307], ["O", 0.6881, 0.397, 0.3146], ["O", 0.7515, 0.9063, 0.7667], ["Ti", 0.7771, 0.6226, 0.9554], ["Ti", 0.8388, 0.9351, 0.6066], ["O", 0.3421, 0.1907, 0.0186], ["Ti", 0.1698, 0.7337, 0.566], ["O", 0.3055, 0.4882, 0.3587], ["O", 0.5708, 0.1724, 0.1489], ["Pr", 0.6395, 0.9918, 0.3854], ["O", 0.4623, 0.5329, 0.6456], ["O", 0.1739, 0.766, 0.7327], ["O", 0.9511, 0.8407, 0.6889], ["O", 0.0903, 0.2493, 0.5831], ["Pr", 0.8731, 0.4712, 0.2338], ["Pr", 0.5595, 0.3786, 0.4906], ["Ti", 0.7361, 0.3527, 0.9814], ["O", 0.083, 0.496, 0.2484], ["Ti", 0.3503, 0.2071, 0.6483], ["O", 0.4002, 0.7001, 0.241], ["O", 0.7356, 0.0165, 0.0207], ["Ti", 0.1576, 0.4761, 0.1101], ["Pr", 0.6324, 0.6883, 0.2669], ["O", 0.9227, 0.3964, 0.4401], ["O", 0.5034, 0.0564, 0.8285], ["O", 0.1988, 0.5564, 0.6216], ["O", 0.4564, 0.7836, 0.7716], ["O", 0.6989, 0.0147, 0.5761], ["Ti", 0.3759, 0.6228, 0.3788], ["O", 0.9546, 0.423, 0.6958], ["O", 0.1465, 0.8861, 0.5359], ["Pr", 0.0706, 0.5787, 0.8109], ["O", 0.747, 0.5942, 0.1126], ["O", 0.8341, 0.4701, 0.9322], ["O", 0.4586, 0.9636, 0.2546], ["O", 0.7988, 0.2986, 0.1223], ["O", 0.1347, 0.3175, 0.0653], ["O", 0.587, 0.805, 0.4496], ["Ti", 0.7994, 0.908, 0.1104], ["Ti", 0.6755, 0.2455, 0.2608], ["Pr", 0.2925, 0.963, 0.4013], ["Pr", 0.6703, 0.1499, 0.7252], ["O", 0.7192, 0.87, 0.2397], ["O", 0.5395, 0.7716, 0.0839], ["O", 0.3017, 0.0838, 0.5661], ["Ti", 0.1796, 0.202, 0.1811], ["O", 0.3176, 0.1529, 0.2544], ["Ti", 0.0577, 0.2976, 0.728], ["Ti", 0.312, 0.7726, 0.8301], ["O", 0.3097, 0.7347, 0.4809], ["O", 0.749, 0.2915, 0.5853], ["O", 0.0454, 0.6655, 0.4838], ["O", 0.6445, 0.651, 0.8733], ["O", 0.3111, 0.3523, 0.59], ["O", 0.0141, 0.7974, 0.2596], ["O", 0.8315, 0.6441, 0.3433], ["Ti", 0.8842, 0.8399, 0.8383], ["Pr", 0.5896, 0.6897, 0.6068], ["O", 0.3281, 0.757, 0.994], ["O", 0.9004, 0.6765, 0.8487], ["O", 0.7875, 0.1428, 0.3154], ["Pr", 0.9276, 0.1329, 0.9963], ["O", 0.311, 0.4496, 0.0414], ["O", 0.2398, 0.8837, 0.1988], ["O", 0.2752, 0.9417, 0.8453], ["O", 0.1672, 0.3854, 0.8165], ["Pr", 0.1089, 0.9917, 0.7178], ["Ti", 0.3268, 0.4844, 0.7008], ["O", 0.3031, 0.6015, 0.8254], ["O", 0.7936, 0.7967, 0.9902], ["O", 0.5709, 0.2059, 0.3774], ["O", 0.0783, 0.5606, 0.0132], ["O", 0.422, 0.9769, 0.034], ["Ti", 0.9384, 0.7482, 0.3883], ["O", 0.095, 0.2577, 0.3022], ["Ti", 0.8364, 0.4207, 0.5757], ["O", 0.9321, 0.0593, 0.6081], ["Ti", 0.3892, 0.8263, 0.1281], ["O", 0.0994, 0.0185, 0.3386], ["O", 0.1192, 0.0806, 0.1037], ["O", 0.982, 0.9482, 0.8946], ["O", 0.9342, 0.9807, 0.144], ["O", 0.523, 0.5801, 0.42], ["Ti", 0.4369, 0.0961, 0.1565], ["Pr", 0.9578, 0.1611, 0.4255], ["Ti", 0.364, 0.0658, 0.8971], ["Pr", 0.4706, 0.5596, 0.9591], ["O", 0.2817, 0.1782, 0.7988], ["Pr", 0.5949, 0.8767, 0.9145], ["O", 0.5059, 0.2248, 0.6339], ["O", 0.0207, 0.1751, 0.8152], ["O", 0.7218, 0.5289, 0.5717], ["O", 0.7695, 0.231, 0.8836], ["Pr", 0.1366, 0.4297, 0.4505], ["O", 0.3942, 0.3865, 0.8341], ["Ti", 0.0861, 0.9378, 0.2064], ["O", 0.5913, 0.4065, 0.9899]]}, "structure_after_r2scan": {"lattice_angstrom": [[11.415, 0.06, -0.083], [0.06, 11.628, -0.373], [-0.083, -0.373, 10.605]], "sites_fractional": [["O", 0.8134, 0.8306, 0.4792], ["Ti", 0.2888, 0.3263, 0.9328], ["O", 0.6738, 0.3761, 0.2943], ["O", 0.7402, 0.8656, 0.7706], ["Ti", 0.7675, 0.6309, 0.978], ["Ti", 0.8265, 0.9273, 0.6214], ["O", 0.3484, 0.1912, 0.9966], ["Ti", 0.1556, 0.7112, 0.5708], ["O", 0.2758, 0.5032, 0.3036], ["O", 0.5827, 0.1491, 0.0937], ["Pr", 0.5898, 0.0317, 0.43], ["O", 0.4724, 0.5296, 0.6377], ["O", 0.1644, 0.7474, 0.7466], ["O", 0.9455, 0.8323, 0.702], ["O", 0.0607, 0.2575, 0.5919], ["Pr", 0.8496, 0.4645, 0.2422], ["Pr", 0.5677, 0.3914, 0.4798], ["Ti", 0.7885, 0.3591, 0.9596], ["O", 0.053, 0.4767, 0.2482], ["Ti", 0.3644, 0.2046, 0.6025], ["O", 0.3906, 0.7328, 0.2586], ["O", 0.7743, 0.0082, 0.0214], ["Ti", 0.1799, 0.4795, 0.1467], ["Pr", 0.6126, 0.7304, 0.2643], ["O", 0.9116, 0.3965, 0.4439], ["O", 0.5225, 0.0595, 0.8205], ["O", 0.1873, 0.5426, 0.6227], ["O", 0.4772, 0.7744, 0.7908], ["O", 0.7078, 0.0362, 0.6114], ["Ti", 0.3714, 0.6195, 0.3617], ["O", 0.9441, 0.4385, 0.7236], ["O", 0.1506, 0.861, 0.5424], ["Pr", 0.0857, 0.5735, 0.838], ["O", 0.6628, 0.5796, 0.0949], ["O", 0.8643, 0.4922, 0.0062], ["O", 0.4437, 0.9783, 0.254], ["O", 0.8052, 0.2809, 0.1047], ["O", 0.1539, 0.3232, 0.0686], ["O", 0.5378, 0.8351, 0.4662], ["Ti", 0.8209, 0.9228, 0.155], ["Ti", 0.6705, 0.2258, 0.2308], ["Pr", 0.3124, 0.8996, 0.4173], ["Pr", 0.6608, 0.1939, 0.7497], ["O", 0.7011, 0.9158, 0.2562], ["O", 0.5177, 0.7848, 0.0779], ["O", 0.3727, 0.0743, 0.5055], ["Ti", 0.1797, 0.2075, 0.1818], ["O", 0.3224, 0.2001, 0.2466], ["Ti", 0.0314, 0.2874, 0.7541], ["Ti", 0.3211, 0.7671, 0.8258], ["O", 0.3061, 0.7016, 0.4987], ["O", 0.7379, 0.3134, 0.5964], ["O", 0.029, 0.66, 0.4665], ["O", 0.6682, 0.6252, 0.8489], ["O", 0.316, 0.3497, 0.5498], ["O", 0.9644, 0.8322, 0.247], ["O", 0.815, 0.6562, 0.3021], ["Ti", 0.8823, 0.8253, 0.8593], ["Pr", 0.5926, 0.7014, 0.6202], ["O", 0.2944, 0.7803, 0.989], ["O", 0.9119, 0.675, 0.8806], ["O", 0.7539, 0.1475, 0.3413], ["Pr", 0.9425, 0.1234, 0.007], ["O", 0.3408, 0.4388, 0.0426], ["O", 0.2262, 0.876, 0.2109], ["O", 0.2973, 0.9345, 0.8023], ["O", 0.1564, 0.3745, 0.8249], ["Pr", 0.1001, 0.9665, 0.7362], ["Ti", 0.334, 0.4792, 0.6871], ["O", 0.3222, 0.597, 0.8223], ["O", 0.7788, 0.79, 0.034], ["O", 0.532, 0.1975, 0.3171], ["O", 0.1397, 0.5823, 0.046], ["O", 0.4088, 0.9863, 0.0254], ["Ti", 0.9196, 0.7474, 0.3794], ["O", 0.0835, 0.2494, 0.3082], ["Ti", 0.8334, 0.4341, 0.591], ["O", 0.9408, 0.0303, 0.5993], ["Ti", 0.3757, 0.8546, 0.1204], ["O", 0.1142, 0.0184, 0.3727], ["O", 0.1283, 0.0713, 0.1081], ["O", 0.9865, 0.93, 0.9273], ["O", 0.9294, 0.0378, 0.2086], ["O", 0.5213, 0.5818, 0.394], ["Ti", 0.4434, 0.1165, 0.1666], ["Pr", 0.9472, 0.1492, 0.4263], ["Ti", 0.3734, 0.0667, 0.8665], ["Pr", 0.5037, 0.5293, 0.9348], ["O", 0.3013, 0.1635, 0.7516], ["Pr", 0.6027, 0.9075, 0.9398], ["O", 0.5207, 0.2288, 0.6019], ["O", 0.0613, 0.1541, 0.8311], ["O", 0.7232, 0.5417, 0.56], ["O", 0.859, 0.2557, 0.8469], ["Pr", 0.1219, 0.4175, 0.4488], ["O", 0.3923, 0.3781, 0.8076], ["Ti", 0.0855, 0.9542, 0.225], ["O", 0.6416, 0.3669, 0.9012]]}, "run_times": ["r²SCAN and HSE06 on the channel's crystal in our DFT code (4 atoms): 11 s on 16 vCPUs (Intel Xeon).", "melt, quench and vibrations of the glass with PET-MAD, 6 runs (98 atoms): 2,115 to 2,864 s each on 4 vCPUs (AMD EPYC).", "r²SCAN relaxation of the glass in our DFT code, 6 runs (98 atoms): 189 to 895 s each on 16 vCPUs (AMD EPYC).", "levels of the glass in our DFT code, once with HSE06 and twice with dielectric-dependent PBE0, 6 runs (98 atoms): 251 to 770 s each on 16 vCPUs (AMD EPYC, Intel Xeon).", "melt and quench of the insulator on the channel with PET-MAD, 10 runs (275 atoms): 1,199 to 3,864 s each on 16 vCPUs (AMD EPYC).", "r²SCAN relaxation of the stack in our DFT code, 10 runs (365 atoms): 576 to 1,372 s each on 16 vCPUs (AMD EPYC, Intel Xeon)."]}